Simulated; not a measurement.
{"formula": "La4MgAg3", "space_group": "Pmmm", "property": "electric field gradients and quadrupole couplings", "method": {"name": "r²SCAN", "program": "dft", "known_error": "In our tests on 74 crystals, 83 quadrupole couplings of various elements lay typically 10% from the measured ones, and within 25% four times in five, though small ones can be far off."}, "notes": ["The gradients are for atoms at rest. Vzz is the tensor's principal value of largest size. A coupling is the size of eQVzz/h, for the isotope's tabulated quadrupole moment Q (Stone, IAEA, INDC(NDS)-0833, 2021). A site's number counts its element's sites in the structure's order."], "caution": "Some of these results are doubtful; see the notes after them.", "structure": {"cell": {"a": 3.908, "b": 5.416, "c": 10.809}, "sites": [["La", "1a", 0, 0, 0], ["La", "1c", 0, 0, 0.5], ["La", "2r", 0, 0.5, 0.2616], ["Mg", "1f", 0.5, 0.5, 0], ["Ag", "1h", 0.5, 0.5, 0.5], ["Ag", "2s", 0.5, 0, 0.2379]], "relaxed_in": "r²SCAN", "starting_structure": "a calculated one from the Alexandria database"}, "values": {"sites": {"La1": {"Vzz_1e21_V_per_m2": 3.7, "asymmetry": 0.55, "Vzz_axis": "along b", "isotope": "139La", "quadrupole_coupling_size_MHz": 18.4, "highest_NQR_line_MHz": 3.83}, "La2": {"Vzz_1e21_V_per_m2": -2.59, "asymmetry": 0.14, "Vzz_axis": "along a", "isotope": "139La", "quadrupole_coupling_size_MHz": 12.9, "highest_NQR_line_MHz": 2.76}, "La3": {"Vzz_1e21_V_per_m2": 1.82, "asymmetry": 0.34, "Vzz_axis": "along c", "isotope": "139La", "quadrupole_coupling_size_MHz": 9.08, "highest_NQR_line_MHz": 1.92}, "Mg": {"Vzz_1e21_V_per_m2": 0.39, "asymmetry": 0.7, "isotope": "25Mg", "quadrupole_coupling_size_MHz": 1.88, "highest_NQR_line_MHz": 0.521}, "Ag1": {"Vzz_1e21_V_per_m2": 2.91, "asymmetry": 0.71}, "Ag2": {"Vzz_1e21_V_per_m2": 2.63, "asymmetry": 0.65}}}, "ground_state": {"method": "r²SCAN", "program": "dft", "energy_above_hull_meV_per_atom": 21, "magnetic_order": "none"}, "notes_on_the_results": {"notes": ["At Mg, Ag1 and Ag2, a coarser mesh of k-points may change the gradient by up to a quarter, or by 0.04 × 10²¹ V/m² where it is small."]}, "run_times": {"this_property": ["r²SCAN single point with electric field gradients, 2 runs (8 atoms): 15 s (800 k-points) and 23 s (1,728 k-points) on 16 vCPUs (AMD EPYC)."]}}